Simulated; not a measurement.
{"formula": "LiBa4Ga5Se12", "space_group": "P-42_1c", "property": "relaxed structure and ground state", "method": {"name": "vdW-DF2", "program": "VASP 6.6.1", "in_general": "The crystal is relaxed with density functional theory in VASP, a plane-wave PAW code, using vdW-DF2, a nonlocal van der Waals functional, with spin. DFT starts from a learned potential's guess (PET-MAD or PET-OMat) where that lies near the starting structure, and from the starting structure too where the guess goes far. A few collinear magnetic orders are tried wherever a moment survives, and the relaxation keeps the starting symmetry unless such an order lowers it. All this is at 0 K, for perfectly ordered crystals, without zero-point energy, spin–orbit coupling or a Hubbard U. VASP gives the energies, forces and stresses, and our own optimiser moves the atoms and the cell, with the stress corrected for the finite cutoff."}, "values": {"volume_Å3_per_atom": 30.76, "density_g_per_cm3": 4.55, "formation_energy_eV_per_atom": -1.265, "band_gap_eV": 1.27, "least_direct_gap_eV": 1.27, "magnetic_order": "none"}, "structure": {"cell": {"a": 14.173, "c": 6.738}, "sites": [["Li", "2a", 0, 0, 0], ["Ba", "8e", 0.0213, 0.307, 0.0525], ["Ga", "2b", 0, 0, 0.5], ["Ga", "8e", 0.1422, 0.7563, 0.5512], ["Se", "8e", 0.0139, 0.6412, 0.5519], ["Se", "8e", 0.096, 0.9044, 0.7386], ["Se", "8e", 0.1942, 0.7933, 0.2031]], "relaxed_in": "vdW-DF2", "starting_structure": "a measured one from the Crystallography Open Database", "before_relaxation": {"space_group": "P-42_1c", "cell": {"a": 13.591, "c": 6.515}, "sites": [["Li", "2a", 0, 0, 0], ["Ba", "8e", 0.0224, 0.2997, 0.0478], ["Ga", "2b", 0, 0, 0.5], ["Ga", "8e", 0.1416, 0.7566, 0.553], ["Se", "8e", 0.0123, 0.6405, 0.5455], ["Se", "8e", 0.0896, 0.9, 0.7392], ["Se", "8e", 0.196, 0.7919, 0.2097]]}}, "measured": ["Measured at 93 K: a = 13.591 Å and c = 6.515 Å (Yin et al., Dalton Transactions, 2012; COD 7018053). The relaxed volume is 12.5% larger. In the measured cell, the relaxed fractional coordinates put every atom within 0.11 Å of its measured place."], "notes_on_the_results": {"notes": ["Relaxed LiBa₄Ga₅Se₁₂: space group P-42_1c, 44 atoms in the primitive cell, 30.76 Å³ per atom, 4.55 g/cm³", "Neighbours: Li has 4 Se at 2.61 Å [LiSe₄ tetrahedron, angles 95 to 117°]. Ba has 8 Se (7 at 3.39 to 3.53 and 1 at 4.03 Å) and 1 Ga at 4.00 Å [1 more Se at 4.36 Å]. Ga1 and Ga2 have 4 Se at 2.44 to 2.53 Å [GaSe₄ tetrahedron, angles 100 to 114°]. Se1 has 1 Ga at 2.44 Å and 4 Ba at 3.39 to 3.49 Å. Se2 has 2 Ga at 2.50 and 2.53 Å, 1 Li at 2.61 Å and 2 Ba at 3.47 and 4.03 Å. Se3 has 2 Ga at 2.51 and 2.53 Å (108° apart) and 2 Ba at 3.52 and 3.53 Å. The shortest Li–Ga distance is 3.37 Å.", "Formation energy: −1.265 eV per atom, from bcc Li (space group Im-3m), bcc Ba (space group Im-3m), α-Ga (space group Cmce) and trigonal Se (space group P3_121).", "Magnetism: no moments survive from a start with parallel spins.", "Band gap (vdW-DF2): 1.27 eV, direct, at Γ. The valence bands are as high at a point near k = (0, 0, 0.14), to within 0.01 eV. Here k is in the reciprocal axes of the conventional cell."]}, "run_times": {"this_calculation": ["The learned potential PET-MAD, first guess at the structure, which DFT may not use (44 atoms): 14 s on 4 vCPUs (Intel Xeon).", "VASP, vdW-DF2 single point, 2 runs (44 atoms): 3.1 min (4 k-points, spin-polarised, light settings) and 7.0 min (24 k-points) on 32 vCPUs (AMD EPYC).", "The learned potential PET-OMat, finite-difference Hessian to precondition DFT's relaxation (44 atoms): 14 s on 4 vCPUs (AMD EPYC).", "VASP, vdW-DF2 relaxation (44 atoms, 4 k-points, 3 steps): 8.5 min on 32 vCPUs (AMD EPYC).", "VASP, vdW-DF2 single point with band energies (44 atoms, 8 k-points, bands at 54 k-points): 22 min on 32 vCPUs (AMD EPYC).", "Together these used 22 vCPU-hours."]}}